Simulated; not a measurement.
{"formula": "Cs2CuPuI6", "space_group": "C2/m", "property": "electric field gradients and quadrupole couplings", "method": {"name": "r²SCAN+U (U = 1 eV on Pu)", "program": "dft", "known_error": "In our tests on 74 crystals, none a known magnet or with a U, 83 quadrupole couplings lay typically 10% from the measured ones, but small ones can be far off, and in four salts with nearly degenerate d orbitals Fe's Mössbauer splittings were mostly 1.6 to 3 times too large."}, "notes": ["The gradients are for atoms at rest. Vzz is the tensor's principal value of largest size. A coupling is the size of eQVzz/h, for the isotope's tabulated quadrupole moment Q (Stone, IAEA, INDC(NDS)-0833, 2021). A site's number counts its element's sites in the structure's order.", "Spin–orbit coupling is left out, which can move the gradients at and beside Pu and I. In our tests it moved some heavy elements' by next to nothing, and Bi's in Bi₂Se₃ by over half.", "The gradients are those of the magnetic state, whose order, uneven filling of the orbitals or slight distortion can give a site a gradient or an asymmetry that the structure's symmetry forbids. Where it makes a site's atoms differ, the largest is given. An NQR line leaves out the hyperfine field of that order, which would split it.", "The remaining notes are on the crystal's structure and ground state.", "r²SCAN binds monovalent Cu in halides too weakly against divalent Cu and the metal, by 0.3 to 0.5 eV for each Cu atom in our tests against measurement. So it makes the real CuCl, CuBr and CuI unstable, and halides with less Cu too stable.", "r²SCAN+U can choose the wrong magnetic order, or give one to a crystal that really has none."], "caution": "The crystal's structure or ground state is in some doubt; see the notes after the results.", "structure": {"cell": {"a": 14.156, "b": 8.635, "c": 7.344, "beta": 92.91}, "sites": [["Cs", "4i", 0.3519, 0, 0.2352], ["Cu", "2a", 0, 0, 0], ["Pu", "2c", 0, 0, 0.5], ["I", "4i", 0.1485, 0, 0.8311], ["I", "8j", 0.1066, 0.2561, 0.2999]], "relaxed_in": "r²SCAN+U (U = 1 eV on Pu)", "starting_structure": "a calculated one from the Alexandria database"}, "values": {"sites": {"Cs": {"Vzz_1e21_V_per_m2": -1.42, "asymmetry": 0.75, "isotope": "133Cs", "quadrupole_coupling_size_MHz": 0.118, "highest_NQR_line_MHz": 0.024}, "Cu": {"Vzz_1e21_V_per_m2": -6.62, "asymmetry": 0.37, "Vzz_axis": "towards a neighbouring I", "isotope": "63Cu", "quadrupole_coupling_size_MHz": 35.2, "highest_NQR_line_MHz": 18.0}, "Pu": {"Vzz_1e21_V_per_m2": null}, "I1": {"Vzz_1e21_V_per_m2": 22.8, "asymmetry": 0.61, "isotope": "127I", "quadrupole_coupling_size_MHz": 380, "highest_NQR_line_MHz": 107}, "I2": {"Vzz_1e21_V_per_m2": 10.2, "asymmetry": 0.4, "isotope": "127I", "quadrupole_coupling_size_MHz": 169, "highest_NQR_line_MHz": 49.3}}}, "ground_state": {"method": "r²SCAN+U", "program": "dft", "energy_above_hull_meV_per_atom": 24, "magnetic_order": "antiferromagnetic", "kind_of_order_is_decided_in_this_method": false}, "notes_on_the_results": {"notes": ["In 10²¹ V/m², Vzz comes out as +13.8 (asymmetry 0.14) at Pu. That isn't given as a value, since the f shell may be partly filled, and this calculation can't be relied on for which of its orbitals are filled.", "By Löwdin's projections, Cu's d orbitals hold 9.88 electrons, and dxy + dx²−y² − (dxz + dyz)/2 − dz² is +0.07, with z along the axis of Vzz. These counts move charge from anions to cations, so they compare only between sites with like neighbours, and to about 0.03 electron. A positive imbalance makes Vzz more positive, but uneven p orbitals, which aren't counted, often outweigh it.", "The remaining notes are on the crystal's structure and ground state.", "The crystal's relaxation began in space group P-3m1 with 10 atoms in the primitive cell, and didn't keep that symmetry.", "The ground state's moments on plutonium are the spins alone, without the orbital moments that spin–orbit coupling brings. The real moments on plutonium, and their order, may be quite different, or they may vanish.", "The magnetic order is undecided, since the lowest states are too close to rank with confidence. The spins lie 7.3 Å or more apart and hardly couple, so they would be paramagnetic at all but the lowest temperatures.", "The electrons with a U may settle in several states, and this is the lowest that a search found in this cell. An order of f orbitals can distort a crystal far more here than it really does.", "The ground state's band edges weren't searched for again with spin–orbit coupling, so its gap with that may be too wide."]}, "run_times": {"this_property": ["r²SCAN+U single point with electric field gradients (20 atoms, 72 k-points, spin-polarised): 4.1 min on 16 vCPUs (Intel Xeon).", "r²SCAN+U single point (20 atoms, 72 k-points, spin-polarised): 5.0 min on 16 vCPUs (Intel Xeon).", "Together these used 2.4 vCPU-hours."]}}